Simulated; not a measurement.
{"formula": "CoBe5", "space_group": "F-43m", "property": "orbital make-up of the electronic states", "method": {"name": "r²SCAN, with Löwdin's projections of the states", "program": "our DFT code", "known_error": "In our tests on 61 crystals, our DFT code and VASP agreed within 0.05 eV on a centre and 1 point on a share nine times in ten, but another choice of orbitals often changes a share by 10 to 60% of itself, and typically moves a centre by 0.1 eV, or by 0.3 for an early metal's d and 0.7 for a metal's p."}, "notes": ["Our DFT code projects the states on free atoms' orbitals, made orthogonal by Löwdin's method, and our own script averages over energy, so counts and shares are approximate.", "A shell's centre is the mean energy of the middle 80% of its filled states, over all its element's atoms, and its marks are the means around their 10% and 90% points. Its count includes its share of the bonds, so a formally empty shell has one too.", "Energies are from the Fermi level, and states are counted down to −12 eV. A shell may have gaps between its marks, so its centre is a mean and needn't be a level. Weight in a distant band can pull a mark far out, and the centre too.", "Densities of states are of both spins, and are converged to about 5%, except beside narrow peaks and in dips. Those at the Fermi level are averaged over about 0.1 eV, so beside a steep edge they take in its tail.", "The remaining notes are on the crystal's structure and ground state.", "r²SCAN puts the magnetic metals Cr, Fe and Co too low in energy beside many of their compounds, so one that has been made can seem unstable, most of all where that element is among its competing phases."], "caution": "Some of these results are doubtful; see the notes after them.", "values": {"filled_shells": {"Co 3d": {"electrons_per_atom": 7.9, "centre_eV": -1.29, "lower_mark_eV": -3.3, "upper_mark_eV": -0.3}}, "states_at_the_fermi_level_per_eV_per_atom": 0.42, "mean_states_per_eV_per_atom_in_ranges_from_the_fermi_level": {"−1.5 to 0 eV": 0.81, "−0.3 to 0 eV": 0.62, "0 to 0.3 eV": 0.29, "0 to 1.5 eV": 0.14}, "shares_at_the_fermi_level_percent": {"Co 3d": 55, "the rest": 45}, "states_at_the_fermi_level_per_eV_per_atom_of_its_element": {"Co 3d": 1.39}}, "structure": {"cell": {"a": 5.763}, "sites": [["Co", "4a", 0, 0, 0], ["Be", "4c", 0.25, 0.25, 0.25], ["Be", "16e", 0.6257, 0.6257, 0.6257]], "relaxed_in": "r²SCAN", "starting_structure": "a calculated one from the Materials Project"}, "ground_state": {"method": "r²SCAN", "program": "our DFT code", "energy_above_hull_meV_per_atom": 10, "magnetic_order": "ferromagnetic", "kind_of_order_is_decided_in_this_method": false}, "notes_on_the_results": {"notes": ["Within 1.5 eV of the Fermi level the density of states, per eV and atom and averaged over about 0.1 eV, is highest (1.00) at −0.80 eV. It stays above half of that from −1.78 to −0.08 eV, which reaches beyond those 1.5 eV. Within 1.5 eV of the Fermi level it is lowest (0.050) at +1.10 eV.", "The rest of the states lies in shells that aren't named, such as most elements' outer s, or in no orbital, as between the atoms. At the Fermi level it is so large that the named shells are a poor description. Most metals' empty p shells aren't projected on, so their neighbours' counts and shares take in part of that weight.", "The remaining notes are on the crystal's structure and ground state.", "The magnetic order is undecided, since the lowest states are too close to rank with confidence. DFT often gives a metal weak moments that the real one lacks, so this one's may not be real."]}, "run_times": {"this_property": ["Our DFT code, r²SCAN single point with density of states (6 atoms, 11×11×11 k-mesh, 20×20×20 k-mesh for the density of states, spin-polarised): 44 s on 4 vCPUs (AMD EPYC).", "Our DFT code, r²SCAN single point with density of states (6 atoms, 16×16×16 k-mesh, 20×20×20 k-mesh for the density of states, spin-polarised): 18 s on 16 vCPUs (AMD EPYC).", "Together these used 7.7 vCPU-minutes."]}}